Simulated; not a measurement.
{"formula": "CaCo5Si3", "space_group": "Cmcm", "property": "orbital make-up of the electronic states", "method": {"name": "r²SCAN, with Löwdin's projections of the states", "program": "our DFT code", "known_error": "In our tests on 61 crystals, our DFT code and VASP agreed within 0.05 eV on a centre and 1 point on a share nine times in ten, but another choice of orbitals often changes a share by 10 to 60% of itself, and typically moves a centre by 0.1 eV, or by 0.3 for an early metal's d and 0.7 for a metal's p."}, "notes": ["Our DFT code projects the states on free atoms' orbitals, made orthogonal by Löwdin's method, and our own script averages over energy, so counts and shares are approximate.", "A shell's centre is the mean energy of the middle 80% of its filled states, over all its element's atoms, and its marks are the means around their 10% and 90% points. Its count includes its share of the bonds, so a formally empty shell has one too.", "Energies are from the Fermi level, and states are counted down to −12 eV, or −17 for Si 3p. A shell may have gaps between its marks, so its centre is a mean and needn't be a level. Weight in a distant band can pull a mark far out, and the centre too.", "Densities of states are of both spins, and are converged to about 5%, except beside narrow peaks and in dips. Those at the Fermi level are averaged over about 0.1 eV, so beside a steep edge they take in its tail.", "The rest of the states lies in shells that aren't named, such as most elements' outer s, or in no orbital, as between the atoms. Most metals' empty p shells aren't projected on, so their neighbours' counts and shares take in part of that weight.", "The empty d shell of Ca is projected on for the shares, and not for the counts.", "The d shell of Ca is wide enough to take in part of the neighbours' states, so its weight at the Fermi level can be too high.", "The remaining notes are on the crystal's structure and ground state.", "r²SCAN puts the magnetic metals Cr, Fe and Co too low in energy beside many of their compounds, so one that has been made can seem unstable, most of all where that element is among its competing phases.", "r²SCAN can give a metal moments that are too large, or that the real one lacks, and can choose the wrong order."], "structure": {"cell": {"a": 3.826, "b": 12.139, "c": 10.616}, "sites": [["Ca", "4c", 0, 0.1908, 0.25], ["Co", "4a", 0, 0, 0], ["Co", "8f", 0, 0.1867, 0.5581], ["Co", "8f", 0, 0.4627, 0.1398], ["Si", "4c", 0, 0.9026, 0.25], ["Si", "8f", 0, 0.3667, 0.5426]], "relaxed_in": "r²SCAN", "starting_structure": "a calculated one from the Alexandria database"}, "values": {"filled_shells": {"Co 3d": {"electrons_per_atom": 7.9, "centre_eV": -2.47, "lower_mark_eV": -4.6, "upper_mark_eV": -0.9}, "Si 3p": {"electrons_per_atom": 3.2, "centre_eV": -3.85, "lower_mark_eV": -6.2, "upper_mark_eV": -1.3}}, "states_at_the_fermi_level_per_eV_per_atom": 0.43, "mean_states_per_eV_per_atom_in_ranges_from_the_fermi_level": {"−1.5 to 0 eV": 0.92, "−0.3 to 0 eV": 0.47, "0 to 0.3 eV": 0.53, "0 to 1.5 eV": 0.64}, "shares_at_the_fermi_level_percent": {"Co 3d": 66, "Si 3p": 19, "Ca 3d": 6, "the rest": 9}, "states_at_the_fermi_level_per_eV_per_atom_of_its_element": {"Ca 3d": 0.24, "Co 3d": 0.51, "Si 3p": 0.25}}, "ground_state": {"method": "r²SCAN", "program": "our DFT code", "energy_above_hull_meV_per_atom": 56, "magnetic_order": "ferromagnetic"}, "notes_on_the_results": {"notes": ["Within 1.5 eV of the Fermi level the density of states, per eV and atom and averaged over about 0.1 eV, is highest (1.69) at −1.40 eV. Within 1.5 eV of the Fermi level it is lowest (0.38) at the upper end of that range."]}, "run_times": {"this_property": ["Our DFT code, r²SCAN single point with density of states, 2 runs (18 atoms, 400 k-points, 2,268-point k-mesh for the density of states, spin-polarised): 3.9 to 9.9 min each on 16 vCPUs (Intel Xeon).", "Of these, the runs added for the analysis of the shells (methods run: r²SCAN) used 2.6 vCPU-hours.", "Of these, the runs added for the analysis of the Fermi level (methods run: r²SCAN) used 62 vCPU-minutes.", "A calculation may also rest on runs that weren't added for it."]}}